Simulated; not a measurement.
{"formula": "Pd8CuGe2", "space_group": "Immm", "property": "plasma frequency and Fermi velocity", "method": {"name": "r²SCAN", "program": "The DFT code and BoltzTraP2 26.3.1", "known_error": "In our tests on 28 metals, its plasma frequencies missed the measured ones by 13% in the median and were mostly too high, most of all in the magnets Fe and FeSn, at 1.7 and 2.6 times the measured."}, "notes": ["BoltzTraP2 interpolated the bands from 1513 irreducible k-points. The sums over the Fermi surface are at 300 K, without spin–orbit coupling. The plasma frequency is Drude's, unscreened. All electrons are taken to have one mean free path λ, which isn't calculated. Correlations that make electrons heavier are left out."], "values": {"plasma_frequency_eV": 4.26, "rms_fermi_velocity_1e5_m_per_s": 5.17, "resistivity_times_mean_free_path_1e-16_ohm_m2": 15.5, "lowest_plasma_frequency_eV": 3.92, "highest_plasma_frequency_eV": 4.71, "resistivity_times_mean_free_path_along_best_axis_1e-16_ohm_m2": 13.8, "resistivity_times_mean_free_path_along_worst_axis_1e-16_ohm_m2": 17.3}, "structure": {"cell": {"a": 4.04, "b": 6.983, "c": 11.554}, "sites": [["Pd", "4g", 0, 0.3065, 0], ["Pd", "4i", 0, 0, 0.1425], ["Pd", "8l", 0, 0.2238, 0.3388], ["Cu", "2b", 0, 0.5, 0.5], ["Ge", "4j", 0.5, 0, 0.31]], "relaxed_in": "r²SCAN", "starting_structure": "a calculated one from the Alexandria database"}, "ground_state": {"method": "r²SCAN", "program": "dft", "energy_above_hull_meV_per_atom": 27, "magnetic_order": "none"}, "notes_on_the_results": {"notes": ["The plasma frequency is 4.71 eV along a, 4.09 along b and 3.92 along c, with a root mean square of 4.26. On their own k-mesh, these sums have 0.38 states per eV and atom at the Fermi level.", "The resistivity times λ is 13.8 × 10⁻¹⁶ Ω m² along a, 15.9 along b and 17.3 along c, with a harmonic mean of 15.5."]}, "run_times": {"this_property": ["r²SCAN single point with band energies, 8 runs (11 atoms, 300 k-points): from 9 s (bands at 93 k-points) to 28 s (bands at 757 k-points) on 16 vCPUs (AMD EPYC), summing to 2.9 min.", "BoltzTraP2, band interpolation and Boltzmann transport, 4 runs (11 atoms, 6 bands): from 7 s (93 irreducible k-points) to 22 s (1,513 irreducible k-points) on 4 vCPUs (AMD EPYC), summing to 50 s.", "Together these used 49 vCPU-minutes."]}}